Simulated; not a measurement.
{"formula": "CrPd6Pt2", "space_group": "P-1", "property": "altermagnetism and spin splitting", "method": {"name": "r²SCAN", "program": "dft", "known_error": "Its classing of a given order agreed with a second analysis for all 137 antiferromagnets in our tests, so it is as sure as the calculated order and structure."}, "notes": ["In the calculated order, spins are opposed in all of the Cr–Cr pairs at 4.77 Å and in none at 6.14 Å. The real crystal's pattern can be another.", "The values leave out spin–orbit coupling.", "The remaining notes are on the crystal's structure and ground state.", "r²SCAN puts the magnetic metals Cr, Fe and Co too low in energy beside many of their compounds, so one that has been made can seem unstable, most of all where that element is among its competing phases.", "r²SCAN can give a metal moments that are too large, or that the real one lacks, and can choose the wrong order."], "structure": {"cell": {"a": 4.773, "b": 4.761, "c": 6.204, "alpha": 75.05, "beta": 83.01, "gamma": 80.12}, "sites": [["Cr", "1a", 0, 0, 0], ["Pd", "2i", 0.1106, 0.5567, 0.7787], ["Pd", "2i", 0.2232, 0.1116, 0.5551], ["Pd", "2i", 0.33, 0.6681, 0.3287], ["Pt", "2i", 0.4456, 0.219, 0.1072]], "relaxed_in": "r²SCAN", "starting_structure": "a calculated one from the Alexandria database"}, "values": {"is_altermagnet": false, "largest_spin_moment_within_a_sphere_μB": 3.14}, "ground_state": {"method": "r²SCAN", "program": "dft", "energy_above_hull_meV_per_atom": 21, "magnetic_order": "antiferromagnetic"}, "notes_on_the_results": {"notes": ["It isn't an altermagnet, since a translation takes one spin's atoms to the other's, which makes the two spins' bands the same at every k-point. None of the orders that were searched is one."]}}